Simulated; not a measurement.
{"formula": "Ba3Sc4O9", "space_group": "R-3", "property": "lattice thermal conductivity", "of": {"temperature_K": 600}, "method": {"name": "the phonons' Boltzmann equation with three-phonon, four-phonon and isotope scattering, and wave-like tunnelling between branches, on forces from r²SCAN", "program": "The DFT code, phono3py 4.13 and FourPhonon 1.3, with our own scripts for the force constants", "known_error": "In our tests near 300 K, some in PBEsol, crystals that were too anharmonic for this method or had imaginary modes came out at 0.3 to 4 times the measured value."}, "notes": ["The crystal is taken as perfectly ordered, and any mixing of its elements on one kind of site, as in a solid solution, would usually lower the conductivity, and greatly if their masses differ widely.", "An element's sites are numbered in the order in which the structure lists them.", "Wavevectors q are in the reciprocal axes of the conventional cell.", "The remaining notes are on the crystal's structure and ground state.", "The gap in r²SCAN is typically 20 to 30% too narrow, by our tests."], "caution": "Some of these results are doubtful; see the notes after them.", "structure": {"cell": {"a": 5.791, "c": 23.806}, "sites": [["Ba", "3a", 0, 0, 0], ["Ba", "6c", 0, 0, 0.4213], ["Sc", "6c", 0, 0, 0.1577], ["Sc", "6c", 0, 0, 0.2821], ["O", "9e", 0.5, 0, 0], ["O", "18f", 0.011, 0.4824, 0.4438]], "relaxed_in": "r²SCAN", "starting_structure": "a guess, made by putting other elements into another crystal's structure, and relaxing or resizing it with learned potentials"}, "values": {"conductivity_W_per_m_K": null}, "ground_state": {"method": "r²SCAN", "program": "dft", "energy_above_hull_meV_per_atom": 0, "magnetic_order": "none"}, "notes_on_the_results": {"notes": ["The conductivity isn't settled, since at 600 K the calculated widths of its phonons are on average 8.4% of their frequencies, and we trust this perturbation theory only up to 8%. The fitted force constants give no imaginary phonon.", "The solution itself came to 1.74 W/(m K), as a mean over directions. That and the figures below may be far off, and count as no values. In our tests, crystals that were too anharmonic mostly came out at 0.4 to 0.9 times their measured conductivities, but CuI at 4 times. The force constants were fitted to the forces in 86 randomly displaced supercells, with Born charges found by perturbation theory with r²SCAN.", "By direction, the solution came to 1.73 W/(m K) in the plane of a and b, and 1.76 along c.", "The heat capacity is 2.72 MJ/(m³ K). In displacements as large as classical thermal motion's, the cubic forces are 19% of the harmonic ones. The strongest bonds set that figure, which says little of a loosely held atom. Over all the modes, most of which carry little heat, the phonons' widths are on average 8.4% of their frequencies. Four-phonon collisions make 19% of the scattering of those that carry the heat.", "Half of the heat is carried by phonons below 91 cm⁻¹, and nine tenths below 345, in a spectrum that reaches 723. Half is carried by free paths of over 1.2 nm, in modes that hold 3.7% of the heat capacity. Half is carried by phonons that are faster than 2.4 km/s, and half by those that live longer than 0.88 ps. These medians follow whichever modes still carry the heat, so more scattering can raise them.", "By frequency, in steps of 50 cm⁻¹ from zero, the shares of the heat are 33, 19, 8, 8, 8, 6, 8, 4 and 2%, with 4% above 450. By branch, counted from the lowest at each wavevector, the first 6 carry 16, 22, 8, 2, 1 and 1%, and the other 42 together 49%.", "These are the 8 modes with the largest shares of the heat on this mesh of 441 wavevectors, each with its number of equivalent wavevectors, its frequency, speed and lifetime, and their joint share: branch 2 at q = (1/7, 0, 0), ×6, 35 cm⁻¹, 3.3 km/s, 8.8 ps, 5.8%; branch 2 at q = (1/7, 0, 1/3), ×6, 38 cm⁻¹, 3.2 km/s, 7.0 ps, 3.5%; branch 1 at q = (1/7, 0, 0), ×6, 26 cm⁻¹, 2.4 km/s, 9.6 ps, 3.3%; branch 1 at q = (1/7, 0, 1/3), ×6, 37 cm⁻¹, 3.2 km/s, 5.5 ps, 2.9%; branch 1 at q = (0, 1/7, 1/3), ×6, 35 cm⁻¹, 3.0 km/s, 6.4 ps, 2.8%; branch 2 at q = (0, 1/7, 1/3), ×6, 36 cm⁻¹, 2.9 km/s, 5.8 ps, 2.5%; branch 2 at q = (0, 0, 1/3), ×2, 14 cm⁻¹, 2.8 km/s, 35 ps, 2.4%; branch 1 at q = (0, 0, 1/3), ×2, 14 cm⁻¹, 2.8 km/s, 35 ps, 2.4%. The modes nearest Γ also stand for the longer waves that the mesh misses, so their shares, and those of the lowest frequencies, depend on the mesh. The four-phonon rates are sampled at random, so the lifetime and share of a mode that is scattered mostly that way can be far off.", "It would be 15% higher without four-phonon scattering, the same with one isotope of each element, and 1% lower by relaxation times, which treat every collision as resisting the flow. Tunnelling between modes gives 48% of it, or 0.84 W/(m K), which is left out of the shares of the heat above. Our own correction for the longest sound waves, which phono3py's mesh samples poorly, gives 5% of the conductivity. In grains of 100 nm, whose walls scatter every phonon, it is 1.66 W/(m K), or 95% as much. Of the heat in those grains, tunnelling aside, half is carried below 113 cm⁻¹ and nine tenths below 353, and the lowest three branches carry 42%. Tunnelling isn't calculated again for the mean values without four-phonon scattering, with one isotope of each element and in grains, but is held at 0.84 W/(m K).", "By the fitted force constants, the lowest optical mode at Γ is 61 cm⁻¹, moving the atoms mostly along c, with 85% of its kinetic energy on Ba (79% on Ba1) and 10% on O; and the lowest mode of the waves that double the cell, at q = (0, 0, 3/2), is 27 cm⁻¹, moving the atoms mostly perpendicular to c, with 89% of its kinetic energy on O (72% on O2 and 17% on O1) and 11% on Ba. Under 40 cm⁻¹ the fit can be off by tens of cm⁻¹, and can hide a weak instability.", "At 600 K its phonons are strongly damped. Heat then also shifts their frequencies, which is left out, and can change the value by a third or more.", "In its harmonic spectrum, by frozen waves, a mode at Γ or on the zone's boundary is too soft, beside the calculation's noise, to be sure of its frequency or that it's real."]}, "run_times": {"this_property": ["Drawing of randomly displaced supercells: 2 s on 4 vCPUs (AMD EPYC).", "r²SCAN single point, 74 runs: from 8 s (64 atoms, 6 k-points) to 27 s (80 atoms, 2×2×2 k-mesh) on 16 vCPUs (AMD EPYC), summing to 19 min.", "r²SCAN single point, 16 runs: from 18 s (64 atoms, 3 k-points) to 29 s (48 atoms, 2×2×2 k-mesh) on 4 vCPUs (AMD EPYC), summing to 6.2 min.", "r²SCAN DFPT permittivity and Born charges with their ground state (16 atoms, 49 k-points, further k-points of its own for the field's response): 16 s on 16 vCPUs (AMD EPYC).", "phono3py and FourPhonon, phonon Boltzmann transport with three-phonon scattering and randomly sampled four-phonon processes, after a fit of force constants to given forces (16 atoms, 441 three-phonon q-points): 5.5 min on 16 vCPUs (AMD EPYC).", "Together these used 6.9 vCPU-hours."]}}